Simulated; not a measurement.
{"formula": "NaZr2(PO4)3", "space_group": "R-3c", "property": "band gap under pressure", "method": {"name": "r²SCAN, from cells of slightly less and more volume with the shape and atoms relaxed, at 0 K", "program": "dft", "known_error": "In our tests of r²SCAN on nine mostly stiff crystals without moments, the gap's dE/d ln V was on average 1.0 eV from the measured one and its dE/dP 7 meV per GPa, though a soft crystal's error per GPa can be many times that."}, "notes": ["The remaining notes are on the crystal's structure and ground state.", "The gap in r²SCAN is typically 20 to 30% too narrow, by our tests."], "structure": {"cell": {"a": 8.857, "c": 22.667}, "sites": [["Na", "6b", 0, 0, 0], ["Zr", "12c", 0, 0, 0.1447], ["P", "18e", 0.2917, 0, 0.25], ["O", "36f", 0.0117, 0.1985, 0.1947], ["O", "36f", 0.0231, 0.1934, 0.9145]], "relaxed_in": "r²SCAN", "starting_structure": "a measured one from the Crystallography Open Database"}, "values": {"gap_slope_with_pressure_meV_per_GPa": 13.9, "gap_slope_with_log_volume_eV": -1.25, "least_direct_gap_slope_with_log_volume_eV": -1.18, "hydrostatic_bulk_modulus_GPa": 89.9}, "ground_state": {"method": "r²SCAN", "program": "dft", "energy_above_hull_meV_per_atom": 0, "band_gap_eV": 4.98, "magnetic_order": "none"}, "notes_on_the_results": {"notes": ["With 2% less and more volume (steps of 0.02 in ln V), and the shape and atoms relaxed, the pressure changes by +1.85 and −1.75 GPa, which is a bulk modulus of 89.9 GPa. Each 1% of volume changes a by 0.20% and c by 0.61%.", "The r²SCAN gap changes by +23 meV when squeezed and by −27 meV when stretched, so dE/d ln V is −1.25 eV and dE/dP is 13.9 meV per GPa.", "The least direct gap changes by +23 meV when squeezed and by −24 meV when stretched, so its dE/d ln V is −1.18 eV and its dE/dP is 13.1 meV per GPa."]}, "run_times": {"this_property": ["r²SCAN relaxation in a fixed cell, 5 runs (36 atoms, 108 k-points): from 18 s (3 steps) to 32 s (6 steps) on 16 vCPUs (AMD EPYC), summing to 2.3 min.", "r²SCAN single point with band energies, 3 runs (36 atoms, 25 k-points): from 11 s to 15 s (both of those: bands at 24 k-points) on 16 vCPUs (AMD EPYC), summing to 39 s.", "Together these used 47 vCPU-minutes."]}}